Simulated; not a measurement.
{"step": "CH3CH* → CH3C* + H*", "face": "Co(0001)", "about": "Part of a network of reactions for the thermal atomic layer deposition of Co on itself. The slab was cut from the crystal at rev-vdW-DF2's lattice (a = 2.478, c = 4.003 Å), and is 6.0 Å thick, with its lowest 50% of atoms held. It's a magnet in rev-vdW-DF2, with up to 1.7 μB on an atom, and the learned potentials that proposed its structures take no spin. In rev-vdW-DF2's tests of this slab with Cl, CO and an adatom, a finer k-mesh than the energies' moved an energy of adsorption by up to 0.02 eV (1.2%), a wider cell (where the site was the same) by 0.01 eV (0.7%), and more held layers by 0.02 eV (0.9%), where the percentages are of those energies' mean size. r²SCAN+rVV10 makes the clean slab a stronger magnet than rev-vdW-DF2 does (1.80 μB an atom against 1.67), and can stand apart on it: counted from CH₄ and H₂, it puts a C atom 0.67 eV higher, against at most 0.13 on the pure metals without spin.", "method": "Plane-wave PAW DFT in our DFT code. rev-vdW-DF2 made the structures and vibrations, from starts that learned potentials proposed, and r²SCAN+rVV10, optB88-vdW and RPBE are single points on those structures. optB88-vdW is close kin to rev-vdW-DF2, so their agreement shows little, and RPBE has no dispersion, so it binds large fragments too weakly. A star marks what is adsorbed. Each fragment is alone in its cell on a clean face, where a film that grows is crowded and rough. Energies are electronic, with no zero-point energy unless they say so. The slab is Co64, with its lowest 32 atoms held, in a cell of 0.85 nm² by 22.5 Å, with a dipole correction. Its k-mesh is 2×2 shifted for structures and 3×3 shifted for energies, which are extrapolated from a Gaussian smearing of 0.2 eV. Each energy had a search for lower electronic states. rev-vdW-DF2's also tested for a magnet, and the other methods have spin only where it found one. Wavenumbers are with the slab held still, so by the reduced mass the stretch of a bond to one of its atoms is too low, by up to about half where that atom is much the lighter. Reactants and products are each at their lowest found, and apart, from runs that aren't among those timed here. Atoms count as bonded within 1.22 times the sum of their covalent radii plus 0.1 Å, and hollows of different stacking aren't told apart.", "search": "The learned potential PET-MAD began 18 scans and 40 guesses with the bonds half made, and refined the lowest, which it also tried at 24 other places. Another learned potential climbed from 32 copies of the lowest tops. DFT tried 3 of the lowest paths, and a lower one may exist. Moves between sites and conformers are taken to be faster than the step. One calculator jumped between all these structures, which is the likely cause of any warning on its trajectory's energy.", "known_errors": ["Against 15 barriers of small molecules on Ru, Rh, Ir and NiAl, derived from measurements (three are those of functionals that match molecular beams, one of them RPBE), the mean absolute error was 0.41 eV (46% of the mean size) in rev-vdW-DF2, 0.50 (55%) in r²SCAN+rVV10, 0.35 (39%) in optB88-vdW and 0.16 (18%) in RPBE. On average rev-vdW-DF2 put the 7 from the gas 0.56 eV (77%) too low, the 5 splittings on the surface 0.29 eV (31%) too low and the 3 recombinations 0.28 eV (22%) too high. In rev-vdW-DF2, 29 differences between them of over 0.2 eV (0.87 on average) were 58% off, and 86% had the right sign. So rev-vdW-DF2 missed our pass mark (0.2 eV and 25%, with differences under 50% off and 85% right in sign). RPBE met it. Trends between faces are barely tested. No measured case had a halogen, a precursor or a large ligand, or was on Mo or a silicide.", "A random 162 steps were searched again on PET-MAD alone, about three times as hard and from another seed. In rev-vdW-DF2 its top was over 0.1 eV lower (about 14% of a typical barrier) in 24, and that much higher in 11. Only 10 of the lower ones were converged saddles that lead to the products, and those were at most 0.5 eV lower.", "As a test of the program alone, VASP made r²SCAN+rVV10 single points on the same structures for 1099 steps of smaller fragments without spin. Its barriers differed from our DFT code's by a mean 0.004 eV (0.6% of their mean size), and by at most 0.03."], "outcome": "The top is a saddle that was converged on DFT's forces, with a negative curvature along its mode. DFT relaxations from its two sides gave the structures before and after it. Those could stop at 0.05 eV/Å, so either may be a shelf and no true minimum.", "top_above_the_reactants_eV": {"rev-vdW-DF2": 0.08, "r²SCAN+rVV10": 0.21, "optB88-vdW": 0.1, "RPBE": 0.12, "range": "0.13 eV, 102% of their mean size (0.13 eV without RPBE)"}, "reaction_energy_eV": {"rev-vdW-DF2": -0.59, "r²SCAN+rVV10": -0.49, "optB88-vdW": -0.58, "RPBE": -0.54, "range": "0.10 eV, 18% of their mean size (0.10 eV without RPBE)", "signs": "agree"}, "rates": {"about": "By transition-state theory, at kT/h over the highest in free energy of the top and the two sides, with no tunnelling, diffusion or count of equivalent paths. Where two fragments meet, a constant is per site, and is to be multiplied by both coverages. The adsorbate's atoms vibrate harmonically on a rigid slab, with imaginary modes and those under 50 cm⁻¹ raised to that, which understates the entropy of what is loosely bound.", "°C": [200, 300, 400], "forward": {"rev-vdW-DF2_zero_point_change_to_the_top_eV": -0.08, "rev-vdW-DF2_prefactor_over_the_top_at_300_°C_per_s": "6.9e+12", "log10_rate_constant_per_s": {"rev-vdW-DF2": [12.9, 12.9, 13.0], "r²SCAN+rVV10": [11.4, 11.7, 11.9], "optB88-vdW": [12.6, 12.7, 12.8], "RPBE": [12.4, 12.5, 12.6], "range": [1.5, 1.2, 1.1], "range_without_RPBE": [1.5, 1.2, 1.1]}}, "backward": {"rev-vdW-DF2_zero_point_change_to_the_top_eV": -0.01, "rev-vdW-DF2_prefactor_over_the_top_at_300_°C_per_s": "4.6e+12", "log10_rate_constant_per_s": {"rev-vdW-DF2": [5.6, 6.9, 7.8], "r²SCAN+rVV10": [5.3, 6.6, 7.6], "optB88-vdW": [5.4, 6.8, 7.7], "RPBE": [5.7, 7.0, 7.9], "range": [0.4, 0.4, 0.3], "range_without_RPBE": [0.3, 0.3, 0.2]}}}, "in_rev-vdW-DF2": {"apart": {"CH3CH*": "C to 3 Co; H to 1 Co", "CH3C*": "C to 3 Co", "H*": "H to 3 Co"}, "along_the_path": {"before": {"eV_against_the_top_on_the_structures_mesh": -0.07, "parting_C1–H2_Å": 1.21, "bonded": "C to 3 Co; H to 1 Co"}, "top": {"eV_against_the_top_on_the_structures_mesh": 0.0, "parting_C1–H2_Å": 1.49, "bonded": "C to 3 Co; H to 1 Co"}, "after": {"eV_against_the_top_on_the_structures_mesh": -0.69, "parting_C1–H2_Å": 2.85, "bonded": "C to 3 Co; H to 3 Co"}}, "at_the_top": {"bonds_to_the_slab_Å": {"C1–Co(s)": [1.87, 1.93, 1.93], "H2–Co(s)": [1.51]}, "own_bonds_Å": {"C1–C3": 1.51, "C3–H4": 1.1, "C3–H5": 1.1, "C3–H6": 1.1}, "bader_charge_e": -0.42, "bader_charges_e": {"C1": -0.48, "H2": -0.05, "C3": 0.03, "H4": 0.03, "H5": 0.03, "H6": 0.03}, "work_function_eV": {"clean": 5.21, "with_it": 4.67}, "d_band_centre_of_the_bonded_atoms_when_clean_eV": -1.39, "moment_of_the_cell_μB": {"clean": 106.89, "with_it": 104.79}, "largest_move_of_a_slab_atom_Å": 0.06, "wavenumbers_cm-1": "611i 121 152 193 289 382 410 497 939 996 1070 1331 1402 1408 1955 2910 2964 3002", "structure_Å": "C1 0.00 0.00 1.29; H2 -1.23 -0.80 1.56; C3 0.32 0.21 2.75; H4 1.22 0.83 2.87; H5 -0.52 0.71 3.27; H6 0.50 -0.76 3.25; Co(s) -1.21 -0.69 0.05; Co(s) 0.05 1.48 0.06; Co(s) 1.30 -0.69 0.05"}}, "run_times": ["a search for a fragment's poses with the learned potential PET-MAD (70 atoms): 196 s on 16 vCPUs (AMD EPYC).", "a search for a step's saddles with the learned potential PET-MAD (70 atoms): 868 s on 16 vCPUs (Intel Xeon).", "rev-vdW-DF2 search for a saddle and its ends in our DFT code, with the learned potential PET-MAD choosing the steps, 2 runs (70 atoms): 625 to 2,304 s each on 16 vCPUs (Intel Xeon).", "rev-vdW-DF2 relaxation of a slab in our DFT code (64 atoms): 82 s on 16 vCPUs (Intel Xeon).", "rev-vdW-DF2 single point on a slab in our DFT code, with a search for lower electronic states, 3 runs (64 to 70 atoms): 138 to 294 s each on 16 vCPUs (Intel Xeon).", "r²SCAN+rVV10 single point on a slab in our DFT code, with a search for lower electronic states, 2 runs (64 to 70 atoms): 241 to 272 s each on 16 vCPUs (AMD EPYC).", "optB88-vdW single point on a slab in our DFT code, with a search for lower electronic states, 2 runs (64 to 70 atoms): 231 to 277 s each on 16 vCPUs (AMD EPYC, Intel Xeon).", "RPBE single point on a slab in our DFT code, with a search for lower electronic states, 2 runs (64 to 70 atoms): 124 to 331 s each on 16 vCPUs (AMD EPYC, Intel Xeon).", "searches for saddles and their ends with a learned potential, and not DFT (70 atoms): 14 s on one shared H100.", "rev-vdW-DF2 force constants of an adsorbate by finite differences in our DFT code (70 atoms): 657 s on 16 vCPUs (AMD EPYC)."]}